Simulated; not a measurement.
{"formula": "LiNpRh2", "space_group": "P4/mmm", "property": "Mössbauer parameters", "of": {"nucleus": "237Np"}, "method": {"name": "r²SCAN", "program": "dft", "known_error": "In our tests its isomer shifts missed 6 measured ones by 6 mm/s on average, of a range of 92."}, "notes": ["The parameters are for atoms at rest. They are calculated with harder PAW data than usual. Velocities are for the γ ray of 59.54 keV. The coupling is eQVzz, for the ground level's tabulated quadrupole moment Q of +3886 mb (Stone, IAEA, INDC(NDS)-0833, 2021).", "The isomer shift is against NpAl₂, from the density at the nucleus by a straight line that is fitted to the measured shifts of 6 sites. So few sites, of which only one is in a metal, make the known error itself unsure. The one of Np(VI) was missed by 16 mm/s when it was left out of the fit. We haven't compared this nucleus's calculated couplings with measured ones.", "Spin–orbit coupling is left out, which can move the gradients at and beside Np. In our tests it moved some heavy elements' by next to nothing, and Bi's in Bi₂Se₃ by over half.", "The gradients are those of the magnetic state, whose order, uneven filling of the orbitals or slight distortion can give a site a gradient or an asymmetry that the structure's symmetry forbids.", "The remaining notes are on the crystal's structure and ground state.", "A partly filled 5f shell has several states in r²SCAN, and a calculation can end in one that is up to 0.1 eV per atom above the lowest, with another gap and another ranking of the magnetic orders. In our tests, r²SCAN's volumes for metals with moments on uranium, plutonium or americium ran from 6% too small to 15% too large.", "The ground state's moments on neptunium are the spins alone, without the orbital moments that spin–orbit coupling brings. The real moments on neptunium, and their order, may be quite different, and in many such metals they vanish.", "DFT can miss strong correlation in the 5f bands of neptunium, so the real states at the Fermi level may be quite different.", "r²SCAN can give a metal moments that are too large, or that the real one lacks, and can choose the wrong order."], "caution": "The crystal's structure or ground state is in some doubt; see the notes after the results.", "values": {"sites": {"Np": {"isomer_shift_mm_per_s": -38, "quadrupole_coupling_mm_per_s": null}}}, "structure": {"cell": {"a": 4.189, "c": 3.673}, "sites": [["Li", "1a", 0, 0, 0], ["Np", "1c", 0.5, 0.5, 0], ["Rh", "2e", 0, 0.5, 0.5]], "relaxed_in": "r²SCAN", "starting_structure": "a calculated one from the Open Quantum Materials Database"}, "ground_state": {"method": "r²SCAN", "program": "dft", "energy_above_hull_meV_per_atom": 0, "magnetic_order": "antiferromagnetic"}, "notes_on_the_results": {"notes": ["At Np the calculation gives a quadrupole coupling eQVzz of +23.66 mm/s, from Vzz = +12.1 along c and η = 0.15, with Vzz in 10²¹ V/m².", "No quadrupole coupling is given as a value, since the f shell may be partly filled, and this calculation can't be relied on for which of its orbitals are filled.", "No hyperfine field is given, since at Np it usually comes mostly from the 5f electrons' orbital moment, which needs spin–orbit coupling.", "The remaining notes are on the crystal's structure and ground state.", "In its magnetic order, a distortion strains the crystal by up to 0.4%, which is averaged out in the structure that is given."]}, "run_times": {"this_property": ["r²SCAN single point with electric field gradients, 2 runs (16 atoms, spin-polarised, 800 eV cutoff): 4.0 min (720 k-points) and 6.0 min (336 k-points) on 16 vCPUs."]}}